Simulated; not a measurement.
{"formula": "SrTi3Bi4", "space_group": "Fmmm", "property": "optical response and colour of a metal", "method": {"name": "r²SCAN+rVV10", "program": "dft", "known_error": "In our tests on 21 metals, its reflectance near 633 nm missed the measured one by 4 percentage points in the median, but by 19 to 28 in copper, TiN and AuAl₂, and in an earlier test by 38 in VN."}, "notes": ["The spectrum is that of independent particles, without local fields or spin–orbit coupling. The free electrons' damping isn't calculated, but taken as 0.1 eV. The transitions between bands are smeared by 0.1 eV, and their lifetimes, which would smooth peaks and dips, are left out.", "A reflectance is a flat surface's at normal incidence, and the colour is that of its mirror reflection in daylight. They and ε are means over polarisations. The film is free-standing and has that mean ε, and the sunlight is AM1.5G. The sphere is far smaller than the wavelength, and a value for a range is a mean over photon energy. The dip is the lowest clear local minimum from 390 to 750 nm, and its place is only rough.", "The lowest plasmon is taken as the first energy at which ε₁ rises through zero with an ε₂ under 2, or under 5 if that zero is sharp. The strongest peak of energy loss can lie far higher. Over 8 eV ε₁ often grazes zero, so the plasmon can be many eV wide, and another zero could have counted. Its energy hasn't been tested against measurement."], "structure": {"cell": {"a": 5.981, "b": 10.382, "c": 25.705}, "sites": [["Sr", "8i", 0, 0, 0.1962], ["Ti", "8i", 0, 0, 0.4113], ["Ti", "16j", 0.25, 0.25, 0.0907], ["Bi", "8h", 0, 0.3311, 0], ["Bi", "8i", 0, 0, 0.0662], ["Bi", "16m", 0, 0.1629, 0.3202]], "relaxed_in": "r²SCAN+rVV10", "starting_structure": "a guess, made by putting other elements into another crystal's structure, and relaxing or resizing it with learned potentials"}, "values": {"unscreened_plasma_energy_of_free_electrons_eV": 2.37, "least_unscreened_plasma_energy_over_polarisations_eV": 0.53, "polarisation_of_plasmon_and_onset": "along a", "lowest_plasmon_eV": 15.54, "interband_onset_eV": null, "reflectance_percent": {"450 nm": 44, "550 nm": 47, "633 nm": 55, "650 nm": 56}, "permittivity_at_633_nm": {"ε1": -0.08, "ε2": 20}, "dip_in_reflectance": {"wavelength_nm": 430, "reflectance_percent": 43}, "interband_ε2": {"0.5 eV": 11, "0.75 eV": 14, "1 eV": 28, "1.25 eV": 34, "1.5 eV": 30, "2 eV": 18, "3 eV": 14, "5 eV": 10}, "plasmonic_quality_−ε1/ε2_at_633_nm": 0.0, "colour_CIELAB": {"L*": 75, "a*": 3, "b*": 5, "C*": 6}, "sunlight_absorbed_by_an_opaque_piece_percent": 48, "daylight_through_a_10_nm_film_percent": 27, "width_of_hyperbolic_range_eV": 0.03, "absorption_of_a_small_sphere_in_water_um2_per_um3": {"400 to 700 nm": 15, "700 to 1350 nm": 3.5}, "mean_interband_ε2_from_800_to_2500_nm": 24}, "ground_state": {"method": "r²SCAN+rVV10", "program": "dft", "energy_above_hull_meV_per_atom": 0, "magnetic_order": "none"}, "notes_on_the_results": {"notes": ["The free electrons' plasma energy is 2.37 eV (2.9 along a, 2.9 along b and 0.5 along c). The plasmon is given for light polarised along a, where the crystal conducts best. That polarisation's ε₁ first rises through zero at 0.51 eV, but with an ε₂ of 16 that is too damped to count as a plasmon. The lowest zero that is sharp, or has little loss, is the plasmon at 15.54 eV.", "Up to 8 eV, the mean ε₂ of the transitions between bands has a local peak of 35 at 1.2 eV. For light polarised along a, the ε₂ of the transitions between bands is already over 1 at 0.3 eV, the lowest energy that is looked at, so no onset is given. A clear window, in which it stays under 1 just above the plasmon, is looked for only where the plasmon lies under 5 eV.", "At 633 nm, by axis, ε is −4.2 + 17i along a, −2.4 + 21i along b and 6.4 + 21i along c. Depending on the polarisation, it reflects 56% along a, 57% along b and 51% along c, a contrast of 6 points.", "The absorption of a small sphere of it in water has no strong, clear peak between 0.5 and 5 eV, but rises to 53 μm² per μm³ by 5 eV. The sphere's plasmon needs ε₁ near −3.5 and a small ε₂.", "From 3.71 eV to 4.52 eV, ε₁ is negative for one polarisation and positive for another, and that is the widest of several such stretches. But to count as hyperbolic it has to be larger in size than ε₂ in both, and no such range is 0.05 eV wide. Within that stretch it comes nearest at 4.03 eV, where ε is −0.14 + 13i along a, −1.3 + 13i along b and 1.4 + 14i along c."]}, "run_times": {"this_property": ["r²SCAN+rVV10 single point with independent-particle optics (16 atoms, 243 k-points, 258 bands, k·p interpolation between the k-points): 3.0 min on 16 vCPUs (Intel Xeon)."]}}